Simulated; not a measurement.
{"formula": "In4S3", "space_group": "Pnnm", "property": "dielectric response", "method": {"name": "r²SCAN perturbation theory for the field, and r²SCAN+rVV10 finite displacements for the vibrations, at 0 K", "program": "dft", "known_error": "In our tests against measurements, in r²SCAN, electronic permittivities of main-group and closed-shell compounds were typically 4% too high (65 crystals), and static ones from 20 to 40 were 16% off (20, mostly measured at room temperature)."}, "notes": ["In our tests on crystals that have gaps under 1.5 eV and no Pb or Bi, the electronic permittivity was up to 40% off.", "The indices and the reflectance, at normal incidence, hold well below the gap and above the vibrations, and the polarisability is by Clausius and Mossotti's relation. A single permittivity is a mean over directions, and the single index and the reflectance follow from the mean electronic permittivity. The principal indices are listed lowest first, and the birefringence is their spread.", "Tensors have x along a and y in the plane of a and b, and a Born tensor is that of the atom at its site's listed position, with a row for each direction of the field. An element's sites are numbered in the structure's order.", "The listed frequencies are harmonic, at Γ and transverse, with each degenerate set given once. Stability away from Γ wasn't calculated."], "caution": "Some of these results are doubtful; see the notes after them.", "structure": {"cell": {"a": 12.132, "b": 14.986, "c": 3.9}, "sites": [["In", "4g", 0.0274, 0.1889, 0], ["In", "4g", 0.106, 0.4242, 0], ["In", "4g", 0.1412, 0.0288, 0], ["In", "4g", 0.1618, 0.7062, 0], ["S", "4g", 0.3394, 0.095, 0], ["S", "4g", 0.3368, 0.4242, 0], ["S", "4g", 0.3573, 0.766, 0]], "relaxed_in": "r²SCAN+rVV10", "starting_structure": "a guess, made by putting other elements into another crystal's structure, and relaxing or resizing it with learned potentials"}, "values": {"static_permittivity": 24.9, "electronic_permittivity": 10.5, "ionic_permittivity": 14.4, "refractive_index": 3.24, "principal_refractive_indices": [2.938, 3.289, 3.458], "birefringence": 0.52, "reflectance_below_the_gap": 0.279, "electronic_polarisability_Å3_per_formula_unit": 32.1, "static_permittivity_tensor": [[23.4, 0, 0], [0, 30.6, 0], [0, 0, 20.7]], "electronic_permittivity_tensor": [[10.8, 0, 0], [0, 12.0, 0], [0, 0, 8.63]], "born_charges_e": [{"site": "In1", "mean": 2.11, "tensor": [[1.86, 0.62, 0], [0.86, 2.11, 0], [0, 0, 2.35]]}, {"site": "In2", "mean": 2.37, "tensor": [[2.65, -0.21, 0], [0.23, 2.66, 0], [0, 0, 1.81]]}, {"site": "In3", "mean": 2.51, "tensor": [[2.68, -0.08, 0], [0.38, 2.2, 0], [0, 0, 2.64]]}, {"site": "In4", "mean": 2.67, "tensor": [[3.03, 0.03, 0], [0.23, 2.39, 0], [0, 0, 2.59]]}, {"site": "S1", "mean": -3.2, "tensor": [[-3.2, -0.96, 0], [-0.38, -3.28, 0], [0, 0, -3.11]]}, {"site": "S2", "mean": -3.11, "tensor": [[-3.49, -0.22, 0], [-0.35, -2.77, 0], [0, 0, -3.07]]}, {"site": "S3", "mean": -3.35, "tensor": [[-3.52, -0.11, 0], [0.16, -3.31, 0], [0, 0, -3.21]]}], "infrared_active_frequencies_cm-1": [33, 39, 40, 44, 50, 53, 60, 61, 72, 73, 89, 89, 106, 131, 137, 156, 159, 186, 188, 193, 197, 199, 216, 217, 236, 255, 261, 264, 270, 272, 287, 299], "permittivity_that_each_adds": [0.0, 1.62, 2.96, 0.0, 0.3, 0.17, 0.02, 0.01, 0.06, 0.02, 0.21, 0.66, 0.33, 0.14, 0.06, 2.53, 0.02, 1.09, 0.5, 1.42, 0.01, 0.0, 0.44, 0.0, 0.56, 0.43, 0.53, 0.24, 0.04, 0.05, 0.0, 0.0], "other_optical_frequencies_cm-1": [28, 30, 30, 32, 40, 41, 42, 43, 44, 47, 49, 50, 51, 56, 61, 61, 62, 65, 66, 73, 80, 85, 95, 105, 129, 131, 162, 173, 185, 193, 194, 194, 197, 199, 214, 230, 236, 237, 238, 239, 254, 264, 264, 264, 265, 265, 276, 279, 299], "highest_polar_longitudinal_frequency_cm-1": 299}, "ground_state": {"method": "r²SCAN+rVV10", "program": "dft", "energy_above_hull_meV_per_atom": 21, "magnetic_order": "none"}, "notes_on_the_results": {"notes": ["The least direct gap is only 0.78 eV in r²SCAN+rVV10, whose gaps are usually too narrow, so the electronic permittivity and the figures that grow with it may be too large. In our tests r²SCAN's ε∞ was 7% above measurement in GaAs, but 29% in Cu₂O, whose band edge has d states.", "Of the 14.4 that the ions add to the mean permittivity, 2.96 comes from the vibration at 40 cm⁻¹ (kinetic energy 93% In), 2.53 from that at 156 cm⁻¹ (85% S and 15% In) and 1.62 from that at 39 cm⁻¹ (96% In). The polar vibrations' mean frequency, weighted by what each adds and taken over inverse squares, is 64 cm⁻¹.", "The lowest optical vibration's kinetic energy is 98% In, and the highest one's 84% S and 16% In.", "The structure's symmetry forbids piezoelectricity.", "The remaining notes are on the crystal's structure and ground state.", "At its size, the gap in r²SCAN+rVV10 is typically 20 to 40% too narrow, by our tests, and can be under half the real one."]}, "run_times": {"this_property": ["r²SCAN+rVV10 finite-difference Γ-point phonons with their ground state (28 atoms, 56 k-points): 6.8 min on 16 vCPUs (AMD EPYC).", "r²SCAN DFPT permittivity and Born charges with their ground state (28 atoms, 56 k-points, 260-point k-mesh for the density and further k-points of its own for the field's response): 6.4 min on 16 vCPUs (AMD EPYC).", "Together these used 3.5 vCPU-hours."]}}